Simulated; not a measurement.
{"formula": "FeGe", "space_group": "P6/mmm", "property": "orbital make-up of the electronic states", "method": {"name": "r²SCAN, with Löwdin's projections of the states", "program": "our DFT code", "known_error": "In our tests on 61 crystals, our DFT code and VASP agreed within 0.05 eV on a centre and 1 point on a share nine times in ten, but another choice of orbitals often changes a share by 10 to 60% of itself, and typically moves a centre by 0.1 eV, or by 0.3 for an early metal's d and 0.7 for a metal's p."}, "notes": ["Our DFT code projects the states on free atoms' orbitals, made orthogonal by Löwdin's method, and our own script averages over energy, so counts and shares are approximate.", "A shell's centre is the mean energy of the middle 80% of its filled states, over all its element's atoms, and its marks are the means around their 10% and 90% points. Its count includes its share of the bonds, so a formally empty shell has one too.", "Energies are from the Fermi level, and states are counted down to −12 eV, or −17 for Ge 4s and Ge 4p. A shell may have gaps between its marks, so its centre is a mean and needn't be a level. Weight in a distant band can pull a mark far out, and the centre too.", "Densities of states are of both spins, and are converged to about 5%, except beside narrow peaks and in dips. Those at the Fermi level are averaged over about 0.1 eV, so beside a steep edge they take in its tail.", "The rest of the states lies in shells that aren't named, such as most elements' outer s, or in no orbital, as between the atoms. Most metals' empty p shells aren't projected on, so their neighbours' counts and shares take in part of that weight.", "The remaining notes are on the crystal's structure and ground state.", "r²SCAN puts the magnetic metals Cr, Fe and Co too low in energy beside many of their compounds, so one that has been made can seem unstable, most of all where that element is among its competing phases.", "r²SCAN can give a metal moments that are too large, or that the real one lacks, and can choose the wrong order."], "caution": "The crystal's structure or ground state is in some doubt; see the notes after the results.", "structure": {"cell": {"a": 4.986, "c": 4.087}, "sites": [["Fe", "3f", 0.5, 0, 0], ["Ge", "1a", 0, 0, 0], ["Ge", "2d", "1/3", "2/3", 0.5]], "relaxed_in": "r²SCAN", "starting_structure": "a calculated one from the Materials Project"}, "values": {"filled_shells": {"Fe 3d": {"electrons_per_atom": 6.8, "centre_eV": -2.98, "lower_mark_eV": -5.1, "upper_mark_eV": -1.0}, "Ge 4s": {"electrons_per_atom": 1.5, "centre_eV": -9.42, "lower_mark_eV": -11.7, "upper_mark_eV": -4.8}, "Ge 4p": {"electrons_per_atom": 2.9, "centre_eV": -4.09, "lower_mark_eV": -7.9, "upper_mark_eV": -1.4}}, "states_at_the_fermi_level_per_eV_per_atom": 0.64, "mean_states_per_eV_per_atom_in_ranges_from_the_fermi_level": {"−1.5 to 0 eV": 0.48, "−0.3 to 0 eV": 0.47, "0 to 0.3 eV": 0.5, "0 to 1.5 eV": 0.83}, "shares_at_the_fermi_level_percent": {"Fe 3d": 67, "Ge 4p": 24, "Ge 4s": 5, "the rest": 4}, "states_at_the_fermi_level_per_eV_per_atom_of_its_element": {"Fe 3d": 0.86, "Ge 4s": 0.061, "Ge 4p": 0.31}}, "ground_state": {"method": "r²SCAN", "program": "our DFT code", "energy_above_hull_meV_per_atom": 58, "magnetic_order": "antiferromagnetic", "kind_of_order_is_decided_in_this_method": false}, "notes_on_the_results": {"notes": ["Within 1.5 eV of the Fermi level the density of states, per eV and atom and averaged over about 0.1 eV, is highest (1.37) at +1.20 eV. It stays above half of that from +0.53 to +1.43 eV. Within 1.5 eV of the Fermi level it is lowest (0.34) at −0.95 eV.", "The remaining notes are on the crystal's structure and ground state.", "The magnetic order is undecided, since the lowest states are too close to rank with confidence."]}, "run_times": {"this_property": ["Our DFT code, r²SCAN single point with density of states (12 atoms, 320 k-points, 1,800-point k-mesh for the density of states, spin-polarised): 39 s on 16 vCPUs (Intel Xeon)."]}}